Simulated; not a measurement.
{"property": "migration barrier of a dopant or an impurity", "host": "BeO", "host_structure": "wurtzite", "guest": "Ta", "defect": "interstitial Ta", "charge": 2, "unpaired_electrons": 1, "choice_of_charge": "A rough first look in r²SCAN tried the charges +5, +4, +3 and +2. This one was taken as the lowest of those over part of the gap. It needn't be the stable one at a given Fermi level.", "definition": "The highest point of the lowest path that was found on which the guest can travel without end in at least one direction, counted from the defect's lowest form (a form is a relaxed local minimum), at a fixed charge and spin. As for diffusion in equilibrium, the path needn't pass through that form, though a guest that starts there has to get out of it first. The guest may take a host atom's site while that atom stays beside it (within 3.3 Å for the lowest form, unless the path has a lower one, and about 4.6 Å on the way, or 0.3 Å more in the larger cell). It leaves out the energy to form the defect, and any trapping at others.", "method": "Plane-wave PAW DFT in our DFT code, on the host's r²SCAN lattice, with the supercell fixed and all atoms free. Forms were relaxed from many starts and joined by climbing-image elastic bands, in r²SCAN at 420 eV, in 144 sites with one mean-value k-point. The search then went on from its low forms and hops in 432 sites with the Γ point. In all it took 203 relaxations and 192 bands in r²SCAN. r²SCAN's barrier is from single points on the deciding structures, at 520 eV with one mean-value k-point. HSE06's adds to each of those the change from r²SCAN to HSE06 in the 144-site cell, where both relaxed the forms and the bands. HSE06 had no search of its own. The number of unpaired electrons was held, and a path on which it changes could be lower. A charged cell has a uniform background, and no correction, which would nearly cancel in a barrier. There is no zero-point, thermal, spin–orbit or added dispersion term.", "known_errors": "Against measured barriers of interstitials, r²SCAN missed 13 in covalent semiconductors, mostly silicon, by 0.11 eV on average (at worst 0.75 too low); 5 of H, Li and He in TiO₂, SnO₂ and In₂O₃ by 0.42 eV on average (at worst 1.15 too low); and 10 loosely measured ones, most in nitrides, by 0.43 eV on average (at worst 1.15 too low). HSE06 did about as well. None was of a halogen or in HfO₂, ZrO₂ or Al₂O₃, and a measured barrier can include trapping or be along a harder direction. The search can miss a lower form or path. A second one, with other random starts and twice the effort, moved 3 of 97 barriers by over 0.1 eV. VASP, on the same structures, came within 0.02 eV of 18 r²SCAN barriers of closed-shell defects in hosts with a gap, on average, and 0.11 at worst.", "migration_barrier_eV": {"r2SCAN": 1.81, "HSE06": 1.75}, "r2SCAN_barrier_is_for_travel": "within the (0 0 1) plane", "directions": {"about": "These are r²SCAN's as relaxed, and those by extent count from form A. Directions and planes are in the conventional cell, and stand for their equivalents, which together may span more dimensions than one path does. All but the lowest had a lighter search, and so are upper bounds.", "r2SCAN_barriers_by_extent_of_travel_eV": {"within the (0 0 1) plane": 1.81}, "if_it_never_rests_on_a_host_site": {"r2SCAN_barrier_eV": 1.34, "from_a_form_whose_r2SCAN_energy_is_eV": 1.17, "which_is": "Ta between the sites. Nearest to the guest are 6 O at 2.04 to 2.17 Å and at least 6 Be at 2.25 to 2.45 Å."}}, "path": {"about": "Structures and energies here are r²SCAN's as relaxed, before the final single points, and energies count from form A. A letter stands for all of a form's copies by symmetry, and a hop may be taken either way. Up to five of the lowest forms are listed, with those on the path. Other atoms than those named may lie well off their sites.", "forms": {"A": {"r2SCAN_energy_eV": 0.0, "is": "Ta 0.4 Å from a site of Be, with a displaced Be atom 2.2 Å from it. Nearest to the guest are 3 O at 1.95 to 1.97 Å, 1 Be at 2.20 Å and 2 O at 2.20 to 2.26 Å."}, "B": {"r2SCAN_energy_eV": 0.19, "is": "Ta 0.5 Å from a site of Be, with a displaced Be atom 2.4 Å from it. Nearest to the guest are 4 O at 1.94 to 2.16 Å, 1 O at 2.37 Å and 2 Be at 2.37 to 2.39 Å."}, "C": {"r2SCAN_energy_eV": 0.45, "is": "Ta 0.4 Å from a site of Be, with a displaced Be atom 2.2 Å from it. Nearest to the guest are 4 O at 1.93 to 2.10 Å and 1 Be at 2.24 Å."}, "D": {"r2SCAN_energy_eV": 0.47, "is": "Ta 0.6 Å from a site of Be, with a displaced Be atom 2.6 Å from it. Nearest to the guest are 3 O at 1.95 to 1.96 Å, 2 O at 2.20 to 2.33 Å and 1 Be at 2.34 Å."}, "E": {"r2SCAN_energy_eV": 0.5, "is": "Ta 0.4 Å from a site of Be, with a displaced Be atom 2.4 Å from it. Nearest to the guest are 4 O at 1.96 to 2.12 Å, 2 Be at 2.36 to 2.40 Å and 1 O at 2.36 Å."}, "F": {"r2SCAN_energy_eV": 0.92, "is": "Ta 0.5 Å from a site of Be, with a displaced Be atom 3.5 Å from it. Nearest to the guest are 3 O at 1.91 to 2.00 Å, 1 Be at 2.21 Å and 1 O at 2.28 Å."}, "G": {"r2SCAN_energy_eV": 1.17, "is": "Ta between the sites. Nearest to the guest are 6 O at 2.04 to 2.17 Å and at least 6 Be at 2.25 to 2.45 Å."}, "H": {"r2SCAN_energy_eV": 1.32, "is": "Ta between the sites. Nearest to the guest are 6 O at 2.03 to 2.16 Å and 5 Be at 2.21 to 2.48 Å."}, "I": {"r2SCAN_energy_eV": 1.36, "is": "Ta between the sites. Nearest to the guest are 6 O at 2.06 to 2.16 Å, 1 Be at 2.11 Å and at least 5 Be at 2.38 to 2.52 Å."}}, "hops": [{"hop": 1, "between": ["A", "F"], "largest_moves": "Be by 1.1 Å, Be by 1.0 Å and Ta by 0.8 Å", "r2SCAN_energies_along_it_eV": [0.0, 0.66, 0.75, 0.88, 1.08, 0.92]}, {"hop": 2, "between": ["F", "I"], "largest_moves": "Be by 1.5 Å, Ta by 1.2 Å and Be by 1.1 Å", "r2SCAN_energies_along_it_eV": [0.92, 1.07, 1.55, 1.76, 1.81, 1.69, 1.67, 1.48, 1.36], "is_the_highest": true}, {"hop": 3, "between": ["I", "H"], "largest_moves": "O by 0.6 Å and Be by 0.5 Å", "r2SCAN_energies_along_it_eV": [1.36, 1.44, 1.54, 1.38, 1.32]}, {"hop": 4, "between": ["G", "H"], "largest_moves": "Be by 1.2 Å", "r2SCAN_energies_along_it_eV": [1.17, 1.4, 1.59, 1.39, 1.32]}], "a_sequence_of_hops_that_repeats": [1, 2, 3, 4, 4, 3, 2, 1], "at_the_highest_saddle": "Nearest to the guest are 4 O at 1.95 to 2.09 Å, 4 Be at 2.26 to 2.42 Å and 2 O at 2.32 Å."}, "r2SCAN_as_relaxed_by_sites_in_the_supercell_eV": {"144": 1.83, "432": 1.81, "144, for the larger cell's form and saddle": 1.85}, "structures": {"about": "The cells are the host's r²SCAN ones. The atoms are those within 4.5 Å of the guest, in Å from it, as r²SCAN relaxed them. The saddle needn't lie beside the lowest form.", "space_group": "P6_3mc (186)", "conventional_cell_ang": [[2.69, 0.0, 0.0], [-1.345, 2.33, 0.0], [0.0, 0.0, 4.37]], "supercell_ang": [[0.0, 13.979, 0.0], [-12.106, 6.99, 0.0], [0.0, 0.0, 17.479]], "lowest_form": ["Ta 0.00 0.00 0.00", "O -0.10 1.92 -0.32", "O 1.62 -1.05 -0.32", "O -1.71 -0.99 -0.11", "Be 1.23 0.71 1.68", "O -0.04 -0.02 -2.20", "O -0.06 -0.03 2.25", "Be -1.55 -0.89 -1.82", "Be -0.08 1.70 -1.94", "Be 1.44 -0.92 -1.94", "Be 2.73 -0.06 0.33", "Be 1.31 2.39 0.33", "Be 1.36 -2.50 0.41", "Be -1.48 2.43 0.41", "Be -1.49 -2.48 0.46", "Be -2.89 -0.05 0.46", "O 2.65 1.53 -0.18", "O -0.06 -3.13 -0.12", "O -2.74 1.51 -0.12", "Be -1.47 -0.85 2.67", "Be 1.27 -1.00 2.77", "Be -0.23 1.60 2.77", "O 1.28 2.24 2.10", "O 2.58 -0.01 2.10", "O 1.29 -2.40 2.07", "O -1.44 2.31 2.07", "O -1.41 -2.38 2.09", "O -2.77 -0.03 2.09", "O 1.32 2.34 -2.36", "O 2.68 -0.02 -2.37", "Be 2.66 1.54 -1.85", "O -1.42 -2.39 -2.32", "O -2.78 -0.03 -2.32", "O -1.46 2.34 -2.37", "O 1.29 -2.43 -2.37", "Be -0.06 -3.17 -1.79", "Be -2.77 1.53 -1.79", "Be -0.06 -0.03 -3.99", "Be -0.08 -3.18 2.62", "Be -2.80 1.52 2.62", "O 4.05 -0.82 -0.12", "O 1.32 3.92 -0.12", "O 2.68 -3.23 -0.12", "O -1.45 3.93 -0.12", "Be 2.76 1.60 2.74", "O -2.80 -3.21 -0.11", "O -4.18 -0.82 -0.11", "Be 4.03 -0.82 -1.80", "Be 1.30 3.90 -1.80"], "highest_saddle": ["Ta 0.00 0.00 0.00", "O 1.46 -0.07 -1.28", "O -1.76 -0.19 -1.00", "O -0.32 -1.19 1.65", "O 1.06 1.12 1.42", "Be 0.48 -2.19 0.27", "Be -1.77 1.38 -0.49", "O -1.57 1.18 1.23", "O -0.23 2.03 -1.10", "Be 1.28 1.48 -1.41", "Be 1.23 -0.38 2.05", "Be -1.71 -0.38 1.97", "Be 2.47 -1.06 -0.42", "Be -0.24 2.04 1.87", "O -0.22 -2.83 -0.98", "O 2.51 -1.08 1.32", "Be 1.19 -0.32 -2.82", "Be -1.63 -0.27 -2.65", "Be -2.98 -1.09 -0.39", "O -0.23 -1.05 -3.12", "O -2.96 -1.09 1.27", "Be -0.35 -2.75 2.06", "Be -0.33 2.11 -2.76", "O 2.59 2.16 -1.08", "O 1.14 1.36 -3.14", "Be 2.45 2.00 1.78", "Be -0.22 3.60 -0.42", "O 1.03 -3.29 1.33", "Be -0.30 -2.60 -2.62", "O 2.47 -2.61 -1.02", "O -0.23 3.53 1.23", "O -1.61 1.28 -3.18", "O 1.13 -0.34 3.60", "O -3.01 2.10 -0.98", "Be -1.61 -3.47 -0.39", "O -1.63 -0.30 3.55", "Be 1.18 -3.54 -1.20", "O 3.86 -0.30 -0.95", "O -1.61 -3.43 1.29", "Be -2.97 2.03 1.80", "O -0.26 2.02 3.48", "O -2.91 -2.63 -0.93", "Be 2.47 -2.63 1.84", "Be 3.84 1.26 -0.43", "O 3.79 1.25 1.23", "Be -0.26 -1.10 4.08", "O 2.52 -1.08 -3.23", "Be 3.84 -0.30 1.81", "Be 1.11 1.26 4.03", "Be -2.96 -2.66 1.81", "Be 2.65 2.17 -2.75", "O -4.30 -0.29 -0.94", "Be 2.49 3.63 -0.42", "O -2.93 -1.07 -3.14", "O 2.44 3.55 1.22", "Be -2.98 2.06 -2.65"]}, "warnings_in_any_run_including_those_set_aside": {"cutoff_below_recommended": "The cutoff of 420 eV is below the recommended 500 eV.", "changed_orbitals": "An atom's p, d or f electrons moved to other orbitals or atoms between two SCF runs.", "changed_spin": "The magnetic moment of an atom or the cell changed by 0.2 Bohr magnetons between two SCF runs.", "neb_electronic_states": "The barrier may be based on energies from two different electronic states.", "neb_end_point": "The first end point is at least 0.804 eV higher than another geometry on the same side of the energy maximum, so the barrier from this end point is underestimated.", "barrier_in_doubt": "The barrier may be inaccurate."}, "run_times": ["a first look at one charge, with several r²SCAN relaxations side by side, in our DFT code (145 atoms): 364 s on 16 vCPUs (AMD EPYC).", "a stretch of the search, which is many r²SCAN relaxations and elastic bands, in our DFT code, 17 runs (145 to 433 atoms): 399 to 8,276 s each on 16 vCPUs (AMD EPYC).", "r²SCAN single point, in our DFT code, 2 runs (145 atoms): 18 s each on 16 vCPUs (AMD EPYC).", "r²SCAN single point, at the higher cutoff and on the finer mesh, in our DFT code, 3 runs (433 atoms): 149 to 191 s each on 16 vCPUs (AMD EPYC).", "relaxations in r²SCAN and then in HSE06, in our DFT code, 2 runs (145 atoms): 211 to 245 s each on 16 vCPUs (AMD EPYC).", "elastic bands in r²SCAN and then in HSE06, with their ends' relaxations, in our DFT code (145 atoms): 1,512 s on 16 vCPUs (AMD EPYC).", "HSE06 single point, in our DFT code (145 atoms): 104 s on 16 vCPUs (AMD EPYC)."]}